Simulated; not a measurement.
{"formula": "BaBiO3", "space_group": "C2/m", "property": "point defect", "of": {"defect": "Bi vacancy", "site": ["Bi", "2a", 0, 0, 0]}, "method": {"name": "r²SCAN supercell at one k-point, searched from several starting structures in PBEsol, corrected for its size, and set against HSE06's band edges", "program": "VASP 6.6.1, with our DFT code for the band edges and the permittivity, and pydefect 0.10.1 for the correction", "known_error": "This sort of defect wasn't checked systematically, but donors' levels deeper than 0.1 eV were 0.4 eV from measured ones on average, and anion vacancies' 0.6 eV; formation energies were 0.5 eV off for Schottky and Frenkel pairs, nearly all in halides, and a like calculation of neutral oxygen vacancies was 0.8 eV off."}, "notes": ["Charges from +3 to −1 were calculated, in a supercell of 60 atoms whose images lie 10.6 Å apart. There, at one mean-value k-point, away from Γ, VASP relaxed twelve defect structures with PBEsol, and then, with r²SCAN, the best at each charge that the defect held. A relaxation stops, often at its first step in the second functional, once it is predicted to gain under 4 meV more in the first or 8 meV in the second, and that gain is counted. One that runs out of steps may have up to 50 meV left. The size correction (after Kumagai and Oba) uses a static permittivity of 30 to 40 by axis. Of two sites it is on the one that is lowest at a charge of +1, by 0.10 eV in PBEsol. Its other charges were started only there, and on another site its levels may differ.", "O₂ is taken as no richer than at 1000 K and 1 bar, and all else is at 0 K."], "caution": "Some of these results are doubtful; see the notes after them.", "structure": {"cell": {"a": 10.641, "b": 6.15, "c": 6.207, "beta": 125.33}, "sites": [["Ba", "4i", 0.2489, 0, 0.7425], ["Bi", "2a", 0, 0, 0], ["Bi", "2d", 0, 0.5, 0.5], ["O", "4i", 0.2606, 0, 0.1886], ["O", "8j", 0.0396, 0.2577, 0.3011]], "relaxed_in": "r²SCAN", "starting_structure": "a measured one from the Crystallography Open Database"}, "values": {"host_band_gap_eV": 0.68, "stable_charges": [0, -1], "further_charges_may_be_stable": true, "transition_levels": [{"charges": "0/-1", "above_valence_band_eV": null, "below_conduction_band_eV": null}], "formation_energy_with_fermi_level_at_valence_band_top_eV": {"0": null, "-1": 2.01}, "formation_energy_with_fermi_level_in_mid_gap_eV": 1.67, "growth_for_these_energies": {"favours_the_defect": "most", "chemical_potentials_from_elements_at_0_K_eV": {"Bi": -1.99}, "in_equilibrium_with": ["O₂ gas at 1000 K and 1 bar", "solid Ba₃Bi₂O₇ (structure by analogy)"]}, "opposite_growth": {"chemical_potentials_from_elements_at_0_K_eV": {"Bi": -1.72}, "in_equilibrium_with": ["solid Ba₂Bi₂O₅ from the Materials Project", "solid BaBi₂O₄ (structure by analogy)"], "adds_to_formation_energy_eV": 0.27}}, "ground_state": {"method": "r²SCAN", "program": "our DFT code", "energy_above_hull_meV_per_atom": 0, "magnetic_order": "none"}, "notes_on_the_results": {"notes": ["Aligned by the mean electrostatic potential, HSE06's valence-band top lies 0.32 eV below r²SCAN's, and its conduction-band bottom 0.09 eV above r²SCAN's, whose gap is 0.28 eV with the supercell's settings. These values leave out spin–orbit coupling, which narrows the ground state's gap by 0.07 eV. Unless it is said below, a deep level stays put while those edges move, so its depth changes by that edge's shift.", "The level (0/−1) isn't settled: at a charge of 0, not every starting structure settled in the search for a distortion that traps its hole. It isn't known whether the defect can turn positive.", "At a charge of −1, its 6 nearest O (at first 2.30 Å away) move about 0.05 Å outwards.", "These further numbers aren't settled. With a calculated band mass of 0.63 free-electron masses, a hydrogen-like model would bind the hole at a charge of 0 by under 0.01 eV.", "These numbers aren't settled, and are only for information. With the Fermi level at the valence-band top, the formation energy came out at 2.01 eV or less at a charge of 0. A bound isn't a run's energy, but that of the next charge with a weakly bound carrier added.", "The remaining notes are on the crystal's structure and ground state.", "In r²SCAN, a gap as narrow as this crystal's is often half the real one, or less."]}, "run_times": {"this_property": ["Our DFT code, r²SCAN single point, 2 runs (10 atoms): 8 s (60 k-points) and 32 s (6×6×6 k-mesh) on 4 vCPUs (Intel Xeon).", "Our DFT code, HSE06 single point with band energies (10 atoms, 105 k-points, bands at 7 k-points): 82 s on 16 vCPUs (AMD EPYC).", "Our DFT code, r²SCAN single point with band energies (10 atoms, 5×5×5 k-mesh, bands at 4 k-points): 23 s on 4 vCPUs (Intel Xeon).", "Our DFT code, r²SCAN DFPT Γ-point phonons, permittivity and Born charges with their ground state (10 atoms, 5×5×5 k-mesh, 7×7×7 k-mesh for the density and further k-points of its own for the field's response): 50 s on 16 vCPUs (AMD EPYC).", "pydefect, finite-size charge corrections, 11 runs: 2 s each on 4 vCPUs (AMD EPYC), summing to 22 s.", "Its runs, timed or not, include those on the perfect crystal, and any on an element, but not those behind its hull of competing phases."]}}